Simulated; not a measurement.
{"formula": "La4Pt2Bi", "space_group": "Cmcm", "property": "surface energy and work function", "of": {"face": "(1 0 0)", "termination": "La4Pt2Bi, with La4Pt2Bi at 2.19 Å beneath it as cut"}, "method": {"name": "r²SCAN on a slab", "program": "dft", "known_error": "In our r²SCAN tests, work functions were 0.2 eV too low on average and up to 0.7 (37 faces of 16 crystals), and five elements' mean surface energies within 21% of measurement; compounds' are untested."}, "notes": ["The slab was started in the crystal's magnetic order, and no other was tried at the face.", "The surface stress is rough: in our test on one face of a metal, it went from 0.8 to 1.9 N/m with the mesh and the thickness.", "The cut breaks 7.8 La–Pt (2.99 to 3.00 Å), 5.8 La–Bi (3.30 to 3.43 Å) and 1.9 La–La (3.97 Å) bonds per nm², for the two new faces together.", "The slab is bare and stoichiometric. A learned potential (PET-OMat) chose its cut and starting positions, from which r²SCAN relaxed it, with its middle held. A reconstruction may have been missed, and no other thickness was tried.", "The values leave out spin–orbit coupling."], "caution": "The crystal's structure or ground state is in some doubt; see the notes after the results.", "structure": {"cell": {"a": 4.385, "b": 14.11, "c": 14.582}, "sites": [["La", "4a", 0, 0, 0], ["La", "4c", 0, 0.4381, 0.25], ["La", "8f", 0, 0.2651, 0.6127], ["Pt", "8f", 0, 0.3693, 0.0592], ["Bi", "4c", 0, 0.1127, 0.25]], "relaxed_in": "r²SCAN", "starting_structure": "a calculated one from the Alexandria database", "slab": {"atoms": 70, "thickness_A": 11.0, "surface_cell": {"a": 14.11, "b": 14.58, "gamma": 90.0}}}, "values": {"surface_energy_J_per_m2": 0.97, "work_function_eV": 2.94, "tensile_surface_stress_averaged_over_directions_N_per_m": 0.8, "outer_atoms_move_out_from_slab_middle_A": {"Bi": 0.17, "La": {"least": -0.31, "greatest": 0.18}, "Pt": -0.14}}, "ground_state": {"method": "r²SCAN", "program": "dft", "energy_above_hull_meV_per_atom": 33, "magnetic_order": "none"}, "notes_on_the_results": {"notes": ["The remaining notes are on the crystal's structure and ground state.", "No moments are counted, by the atomic spheres and the net moment, but the run that gives the ground state's energy is spin-polarised, which the real crystal may not be. Its spin density's absolute value adds up to 0.08 μB per atom. Other results here may be for a state without spin."]}, "run_times": {"this_property": ["The learned potential PET-OMat, first guess at the structure, which DFT may not use (14 atoms): 12 s on 4 vCPUs (AMD EPYC).", "The learned potential PET-OMat, screening and relaxations of candidate slabs, 3 runs (at most 96 atoms): from 45 s (1 face) to 3.0 min (13 faces) on 16 vCPUs (Intel Xeon), summing to 4.6 min.", "r²SCAN relaxation in a fixed cell, 5 runs (spin-polarised, cell with vacuum): from 3.2 min (14 atoms, 45 k-points, 5 steps) to 12 min (28 atoms, 27 k-points, 7 steps) on 16 vCPUs (Intel Xeon), summing to 32 min.", "r²SCAN single point, 7 runs (spin-polarised): from 2.6 min (14 atoms, 104 k-points, cell with vacuum) to 7.2 min (28 atoms, 52 k-points, cell with vacuum) on 16 vCPUs, summing to 38 min.", "r²SCAN single point, 2 runs (spin-polarised): 3.5 min (14 atoms, 520 k-points) and 7.6 min (28 atoms, 260 k-points) on 16 vCPUs (AMD EPYC).", "Together these used 23 vCPU-hours.", "These runs were for 5 cuts of its faces together."]}}